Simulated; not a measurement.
{"formula": "Y2Ru5InSi2", "space_group": "P4/mbm", "property": "electric field gradients and quadrupole couplings", "method": {"name": "r²SCAN", "program": "dft", "known_error": "In our tests on 74 crystals, 83 quadrupole couplings of various elements lay typically 10% from the measured ones, and within 25% four times in five, though small ones can be far off."}, "notes": ["The gradients are for atoms at rest. Vzz is the tensor's principal value of largest size. A coupling is the size of eQVzz/h, for the isotope's tabulated quadrupole moment Q (Stone, IAEA, INDC(NDS)-0833, 2021). A site's number counts its element's sites in the structure's order.", "Spin–orbit coupling is left out, which can move the gradients at and beside In. In our tests it moved some heavy elements' by next to nothing, and Bi's in Bi₂Se₃ by over half."], "values": {"sites": {"Y": {"Vzz_1e21_V_per_m2": 8.89, "asymmetry": 0.71}, "Ru1": {"Vzz_1e21_V_per_m2": 6.5, "asymmetry": 0.53, "isotope": "101Ru", "quadrupole_coupling_size_MHz": 72.3, "highest_NQR_line_MHz": 20.7}, "Ru2": {"Vzz_1e21_V_per_m2": null}, "In": {"Vzz_1e21_V_per_m2": 6.21, "asymmetry": 0.0, "Vzz_axis": "along c", "isotope": "115In", "quadrupole_coupling_size_MHz": 116, "highest_NQR_line_MHz": 19.3}, "Si": {"Vzz_1e21_V_per_m2": 0.89, "asymmetry": 0.7}}}, "structure": {"cell": {"a": 10.043, "c": 3.266}, "sites": [["Y", "4g", 0.1741, 0.6741, 0], ["Ru", "2c", 0, 0.5, 0.5], ["Ru", "8j", 0.0692, 0.215, 0.5], ["In", "2a", 0, 0, 0], ["Si", "4g", 0.3749, 0.8749, 0]], "relaxed_in": "r²SCAN", "starting_structure": "a calculated one from the Alexandria database"}, "ground_state": {"method": "r²SCAN", "program": "dft", "energy_above_hull_meV_per_atom": 2, "magnetic_order": "none"}, "notes_on_the_results": {"notes": ["In 10²¹ V/m², Vzz comes out as −2.22 (asymmetry 0.00) at Ru2. That isn't given as a value, since it changes much with the k-points.", "By Löwdin's projections, In's p orbital along the axis of Vzz holds 0.69 electrons, and the two across it 0.82 each on average. These counts move charge from anions to cations, so they compare only between sites with like neighbours, and to about 0.03 electron. In our tests an imbalance of under 0.2 electron followed the gradient poorly.", "At Y, Ru1 and Si, a coarser mesh of k-points may change the gradient by up to a quarter, or by 0.04 × 10²¹ V/m² where it is small."]}, "run_times": {"this_property": ["r²SCAN single point with electric field gradients, 2 runs (20 atoms): 15 s (288 k-points) and 18 s (600 k-points) on 16 vCPUs.", "r²SCAN single point (20 atoms, 288 k-points): 19 s on 16 vCPUs (AMD EPYC).", "Together these used 14 vCPU-minutes."]}}